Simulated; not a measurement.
{"formula": "Zr3Cu4Si6", "space_group": "I4/mmm", "property": "shifts of the vibrations at Γ with pressure", "method": {"name": "harmonic modes at Γ, from force constants by perturbation theory in r²SCAN, in cells with 2% less and more volume, with the shape and atoms relaxed", "program": "The DFT code, with our own scripts for the modes and their slopes", "known_error": "In our only test on a metal, Sb, the slope was nearly twice the measured one, while in 14 insulators without moments, half of 62 measured slopes, all under 10 cm⁻¹ per GPa, were met within 0.4."}, "notes": ["A Grüneisen parameter is −d ln ν/d ln V, and a slope is that times the frequency over the bulk modulus, both at zero pressure and 0 K.", "In our tests, two codes' Grüneisen parameters differed by up to 0.15 for lines above 170 cm⁻¹, and mostly by up to 0.4 for those from 90 to 150, and none under 90 was compared. For a line near 90 cm⁻¹ that pressure softens fast, they were −5.9 and −4.4.", "In our tests on 20 non-magnetic metals in r²SCAN, 1.5 times the k-points along each axis changed the highest line's Grüneisen parameter by 3% or less in 18, and by 10 and 14% in the other two.", "The k-points can move a metal's low modes far: in our tests a denser mesh raised one by half in one metal, and made a large imaginary one real in another."], "caution": "Some of these results are doubtful; see the notes after them.", "structure": {"cell": {"a": 3.713, "c": 28.19}, "sites": [["Zr", "2a", 0, 0, 0], ["Zr", "4e", 0, 0, 0.3256], ["Cu", "8g", 0, 0.5, 0.0899], ["Si", "4d", 0, 0.5, 0.25], ["Si", "4e", 0, 0, 0.1446], ["Si", "4e", 0, 0, 0.4591]], "relaxed_in": "r²SCAN", "starting_structure": "a measured one from the Crystallography Open Database"}, "values": {"highest_mode_slope_cm-1_per_GPa": 5.0, "highest_mode_gruneisen_parameter": 1.39, "least_gruneisen_parameter_of_modes_from_50_cm-1": 1.31, "modes": [{"frequency_cm-1": 87, "symmetry": "Eg", "allowed_in": "Raman", "gruneisen_parameter": 1.5, "slope_cm-1_per_GPa": 0.9, "kinetic_energy_and_motion": "Cu 62%, Zr 22%, Si 16%"}, {"frequency_cm-1": 101, "symmetry": "Eu", "allowed_in": "infrared", "gruneisen_parameter": 1.8, "slope_cm-1_per_GPa": 1.3, "kinetic_energy_and_motion": "Zr 56%, Si 31%"}, {"frequency_cm-1": 129, "symmetry": "A2u", "allowed_in": "infrared", "gruneisen_parameter": 1.9, "slope_cm-1_per_GPa": 1.8, "kinetic_energy_and_motion": "Zr 68%, Si 22%"}, {"frequency_cm-1": 132, "symmetry": "A1g", "allowed_in": "Raman", "gruneisen_parameter": 1.6, "slope_cm-1_per_GPa": 1.5, "kinetic_energy_and_motion": "Cu 67%, Si 18%, Zr 15%"}, {"frequency_cm-1": 151, "symmetry": "Eu", "allowed_in": "infrared", "gruneisen_parameter": 1.8, "slope_cm-1_per_GPa": 1.9, "kinetic_energy_and_motion": "Cu 55%, Zr 30%, Si 15%"}, {"frequency_cm-1": 154, "symmetry": "Eg", "allowed_in": "Raman", "gruneisen_parameter": 1.9, "slope_cm-1_per_GPa": 2.0, "kinetic_energy_and_motion": "Zr 48%, Cu 36%, Si 16%"}, {"frequency_cm-1": 163, "symmetry": "A2u", "allowed_in": "infrared", "gruneisen_parameter": 1.9, "slope_cm-1_per_GPa": 2.2, "kinetic_energy_and_motion": "Zr 63%, Cu 23%"}, {"frequency_cm-1": 174, "symmetry": "B1g", "allowed_in": "Raman", "gruneisen_parameter": 1.88, "slope_cm-1_per_GPa": 2.3, "kinetic_energy_and_motion": "Cu 100%"}, {"frequency_cm-1": 175, "symmetry": "B2u", "allowed_in": "neither Raman nor infrared", "gruneisen_parameter": 1.82, "slope_cm-1_per_GPa": 2.3, "kinetic_energy_and_motion": "Cu 100%"}, {"frequency_cm-1": 181, "symmetry": "Eg", "allowed_in": "Raman", "gruneisen_parameter": 1.8, "slope_cm-1_per_GPa": 2.3, "kinetic_energy_and_motion": "Cu 74%, Zr 18%"}, {"frequency_cm-1": 188, "symmetry": "Eu", "allowed_in": "infrared", "gruneisen_parameter": 1.85, "slope_cm-1_per_GPa": 2.5, "kinetic_energy_and_motion": "Si 38%, Cu 34%, Zr 28%"}, {"frequency_cm-1": 200, "symmetry": "Eu", "allowed_in": "infrared", "gruneisen_parameter": 1.8, "slope_cm-1_per_GPa": 2.6, "kinetic_energy_and_motion": "Cu 40%, Si 31%, Zr 29%"}, {"frequency_cm-1": 219, "symmetry": "A1g", "allowed_in": "Raman", "gruneisen_parameter": 2.12, "slope_cm-1_per_GPa": 3.3, "kinetic_energy_and_motion": "Zr 83%, Cu 16%"}, {"frequency_cm-1": 232, "symmetry": "Eg", "allowed_in": "Raman", "gruneisen_parameter": 3.44, "slope_cm-1_per_GPa": 5.7, "kinetic_energy_and_motion": "Si 98%; stretches Si–Si"}, {"frequency_cm-1": 276, "symmetry": "A2u", "allowed_in": "infrared", "gruneisen_parameter": 1.31, "slope_cm-1_per_GPa": 2.6, "kinetic_energy_and_motion": "Si 74%, Cu 20%; stretches Cu–Si"}, {"frequency_cm-1": 281, "symmetry": "A1g", "allowed_in": "Raman", "gruneisen_parameter": 1.32, "slope_cm-1_per_GPa": 2.6, "kinetic_energy_and_motion": "Si 83%, Cu 16%; stretches Cu–Si"}, {"frequency_cm-1": 286, "symmetry": "B1g", "allowed_in": "Raman", "gruneisen_parameter": 1.4, "slope_cm-1_per_GPa": 2.8, "kinetic_energy_and_motion": "Si 100%"}, {"frequency_cm-1": 306, "symmetry": "A2u", "allowed_in": "infrared", "gruneisen_parameter": 1.74, "slope_cm-1_per_GPa": 3.8, "kinetic_energy_and_motion": "Si 81%, Zr 19%"}, {"frequency_cm-1": 324, "symmetry": "A2u", "allowed_in": "infrared", "gruneisen_parameter": 1.45, "slope_cm-1_per_GPa": 3.3, "kinetic_energy_and_motion": "Si 85%; stretches Cu–Si"}, {"frequency_cm-1": 342, "symmetry": "Eg", "allowed_in": "Raman", "gruneisen_parameter": 1.48, "slope_cm-1_per_GPa": 3.6, "kinetic_energy_and_motion": "Si 80%, Cu 18%; stretches Cu–Si"}, {"frequency_cm-1": 348, "symmetry": "Eu", "allowed_in": "infrared", "gruneisen_parameter": 1.73, "slope_cm-1_per_GPa": 4.3, "kinetic_energy_and_motion": "Si 82%; stretches Cu–Si"}, {"frequency_cm-1": 354, "symmetry": "Eg", "allowed_in": "Raman", "gruneisen_parameter": 1.73, "slope_cm-1_per_GPa": 4.3, "kinetic_energy_and_motion": "Si 82%; stretches Cu–Si"}, {"frequency_cm-1": 360, "symmetry": "Eu", "allowed_in": "infrared", "gruneisen_parameter": 1.61, "slope_cm-1_per_GPa": 4.1, "kinetic_energy_and_motion": "Si 78%; stretches Cu–Si"}, {"frequency_cm-1": 503, "symmetry": "A1g", "allowed_in": "Raman", "gruneisen_parameter": 1.39, "slope_cm-1_per_GPa": 5.0, "kinetic_energy_and_motion": "Si 99%; stretches Cu–Si and Si–Si"}], "bulk_modulus_GPa": 141, "percent_change_of_axes_for_1_percent_of_volume": {"a": 0.3, "c": 0.4}}, "ground_state": {"method": "r²SCAN", "program": "dft", "energy_above_hull_meV_per_atom": 0, "magnetic_order": "none"}, "notes_on_the_results": {"notes": ["If it's really a metal, free electrons largely hide the infrared lines.", "A separate calculation of its harmonic spectrum, by frozen waves, found no imaginary mode at its own wavevectors."]}, "run_times": {"this_property": ["r²SCAN relaxation in a fixed cell, 5 runs (13 atoms, 484 k-points): from 11 s (1 step) to 26 s (4 steps) on 16 vCPUs (AMD EPYC), summing to 85 s.", "r²SCAN DFPT Γ-point phonons with their ground state, 3 runs (13 atoms, 484 k-points): 39 to 45 min each on 16 vCPUs (AMD EPYC), summing to 2.1 h.", "Together these used 34 vCPU-hours."]}}